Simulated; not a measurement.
{"series": "Capture at the levels of Ge_Ga–F_i in wurtzite GaN", "what_changes": "the charge", "about": "These values are gathered from the members' own records, and the series may have further members that aren't given here. A pair of members is compared in the methods that have both. The methods disagree on it if two put it in opposite orders, each by more than any stated margin, and it's otherwise too close to tell if one is within that margin. Signs are counted likewise. A percentage is null where the mean size is within the margin. Agreement between methods doesn't show that they're right.", "quantities": [{"quantity": "the level above the valence band, in eV", "methods_and_checks": ["DFT, in supercells of 120 to 224 sites, with the screened hybrid HSE06, r²SCAN with 1/ε∞ of exact exchange (DD-r²SCAN), the middle-range hybrid HISS and plain r²SCAN. Each has its own band edges and its own curves, along the line between the two charges' minima. A small v is a vacancy. HSE06's levels passed their lab check, missing 55 measured ones, mostly in Si, Ge and GaN, by 0.13 eV on average (10% of the gap), while HISS's and r²SCAN's failed it. HSE06's differences within a host missed by 0.14 eV, nearly their own mean size, its only three in oxides were about 0.4 eV too shallow, and no gate oxide or silicon nitride was checked."], "members": [{"member": "(+2/+1)", "note": "+1 is never the stable charge. Its own record has further notes. It's outside the gap in r²SCAN.", "HSE06": 0.28, "HISS": 0.57, "r²SCAN": -0.46}, {"member": "(+1/0)", "note": "+1 is never the stable charge. It's outside the gap in r²SCAN.", "HSE06": 0.2, "DD-r²SCAN": 0.49, "HISS": 0.67, "r²SCAN": -0.31}]}, {"quantity": "the mean of the two charges' relaxation energies, in eV", "methods_and_checks": ["DFT, in supercells of 120 to 224 sites, with the screened hybrid HSE06, r²SCAN with 1/ε∞ of exact exchange (DD-r²SCAN), the middle-range hybrid HISS and plain r²SCAN. Each has its own band edges and its own curves, along the line between the two charges' minima. A small v is a vacancy. These missed their lab check: 20 in HSE06, mostly in GaN, were too large by 0.17 eV on average (53% of their mean), as an offset and not a factor, though changes within a host were good to 28%."], "members": [{"member": "(+2/+1)", "note": "+1 is never the stable charge. Its own record has further notes. HSE06's, DD-r²SCAN's, HISS's and r²SCAN's rest on an extended curve. In DD-r²SCAN and r²SCAN the relaxation energy of Ge_Ga–F_i(+2) is from a calculated point that the curves leave out, where the carrier has partly spread.", "HSE06": 2.63, "DD-r²SCAN": 2.6, "HISS": 3.12}, {"member": "(+1/0)", "note": "+1 is never the stable charge. HSE06's, DD-r²SCAN's, HISS's and r²SCAN's rest on an extended curve.", "HSE06": 1.68, "DD-r²SCAN": 1.75, "HISS": 1.85}]}, {"quantity": "the classical barrier to capturing an electron, in eV, where the level is in the gap and the curves give one under 2.5", "methods_and_checks": ["DFT, in supercells of 120 to 224 sites, with the screened hybrid HSE06, r²SCAN with 1/ε∞ of exact exchange (DD-r²SCAN), the middle-range hybrid HISS and plain r²SCAN. Each has its own band edges and its own curves, along the line between the two charges' minima. A small v is a vacancy. These missed their lab check: half of 16 in HSE06 were 0.12 to 2.3 eV where the measured activation energy is under 0.09, so a high one doesn't show that the real capture is slow."], "members": [{"member": "(+2/+1)", "note": "+1 is never the stable charge. Its own record has further notes. HSE06's, DD-r²SCAN's and HISS's rest on an extended curve.", "HSE06": 0.04, "DD-r²SCAN": 0.01, "HISS": 0.02}, {"member": "(+1/0)", "note": "+1 is never the stable charge.", "HSE06": 0.48, "DD-r²SCAN": 0.67}], "agreement": {"margin": 0.03, "all methods": {"on_each_member's_sign": {"disagree": 0}, "on_each_pair's_order": {"disagree": 0}}, "DD-r²SCAN against HSE06": {"on_each_member's_sign": {"disagree": 0}, "on_each_pair's_order": {"disagree": 0}, "mean_difference": 0.08, "mean_absolute_difference_as_percent_of_the_mean_size": 42.3, "mean_absolute_difference_in_changes_between_members_as_percent_of_their_mean_size": 50.0}}}, {"quantity": "the classical barrier to capturing a hole, in eV, where the level is in the gap and the curves give one under 2.5", "methods_and_checks": ["DFT, in supercells of 120 to 224 sites, with the screened hybrid HSE06, r²SCAN with 1/ε∞ of exact exchange (DD-r²SCAN), the middle-range hybrid HISS and plain r²SCAN. Each has its own band edges and its own curves, along the line between the two charges' minima. A small v is a vacancy. These missed their lab check: half of 16 in HSE06 were 0.12 to 2.3 eV where the measured activation energy is under 0.09, so a high one doesn't show that the real capture is slow."], "members": [{"member": "(+2/+1)", "note": "+1 is never the stable charge. Its own record has further notes.", "HSE06": 0.61, "DD-r²SCAN": 0.61, "HISS": 0.59}, {"member": "(+1/0)", "note": "+1 is never the stable charge. HSE06's and DD-r²SCAN's rest on an extended curve.", "HISS": 0.26}]}]}